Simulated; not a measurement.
{"step": "Ta((CH3)3CNH2)N* → TaN* + (CH3)3CNH2*", "face": "ε-TaN(10-11)", "about": "Part of a network of reactions for the thermal atomic layer deposition of TaN on itself. The slab was cut from the crystal at rev-vdW-DF2's lattice (a = 5.210, c = 2.913 Å), and is 9.2 Å thick, with its lowest 58% of atoms held and N outermost. In rev-vdW-DF2 it had the lowest surface energy of 12 endings with the film's own formula, of 4 low-index faces that aren't polar, each in its smallest cell. In rev-vdW-DF2's tests of this slab with Cl, CO and an adatom, a finer k-mesh than the energies' moved an energy of adsorption by up to 0.02 eV (0.7%), a wider cell (where the site was the same) by 0.006 eV (0.3%), and more held layers by 0.03 eV (1.1%), where the percentages are of those energies' mean size. Vibrations are taken on a rigid slab, so by the reduced mass the stretch of a bond to one of its N, other than H's, can be a quarter or more too low. The film is taken to be this form of the crystal, though it may grow in another, or be amorphous.", "method": "Plane-wave PAW DFT in our DFT code. rev-vdW-DF2 made the structures and vibrations, from starts that learned potentials proposed, and r²SCAN+rVV10, optB88-vdW and RPBE are single points on those structures. optB88-vdW is close kin to rev-vdW-DF2, so their agreement shows little, and RPBE has no dispersion, so it binds large fragments too weakly. A star marks what is adsorbed. Each fragment is alone in its cell on a clean face, where a film that grows is crowded and rough. Energies are electronic, with no zero-point energy unless they say so. The slab is Ta48N48, with its lowest 56 atoms held, in a cell of 1.12 nm² by 27.5 Å, with a dipole correction. Its k-mesh is 2×2 shifted for structures and 3×3 shifted for energies, which are extrapolated from a Gaussian smearing of 0.2 eV. Each energy had a search for lower electronic states. rev-vdW-DF2's also tested for a magnet, and the other methods have spin only where it found one. Wavenumbers are with the slab held still, so by the reduced mass the stretch of a bond to one of its atoms is too low, by up to about half where that atom is much the lighter. Reactants and products are each at their lowest found, and apart, from runs that aren't among those timed here. Atoms count as bonded within 1.22 times the sum of their covalent radii plus 0.1 Å, and hollows of different stacking aren't told apart.", "search": "The learned potential PET-MAD began 36 scans and 80 guesses with the bonds half made, and refined the lowest, which it also tried at 24 other places. Another learned potential climbed from 32 copies of the lowest tops. DFT tried 2 of the lowest paths, and a lower one may exist. Moves between sites and conformers are taken to be faster than the step. One calculator jumped between all these structures, which is the likely cause of any warning on its trajectory's energy.", "known_errors": ["Against 15 barriers of small molecules on Ru, Rh, Ir and NiAl, derived from measurements (three are those of functionals that match molecular beams, one of them RPBE), the mean absolute error was 0.41 eV (46% of the mean size) in rev-vdW-DF2, 0.50 (55%) in r²SCAN+rVV10, 0.35 (39%) in optB88-vdW and 0.16 (18%) in RPBE. On average rev-vdW-DF2 put the 7 from the gas 0.56 eV (77%) too low, the 5 splittings on the surface 0.29 eV (31%) too low and the 3 recombinations 0.28 eV (22%) too high. In rev-vdW-DF2, 29 differences between them of over 0.2 eV (0.87 on average) were 58% off, and 86% had the right sign. So rev-vdW-DF2 missed our pass mark (0.2 eV and 25%, with differences under 50% off and 85% right in sign). RPBE met it. Trends between faces are barely tested. No measured case had a halogen, a precursor or a large ligand, or was on Mo or a silicide.", "In all 26 whole reactions that were checked against tabulated enthalpies (of metal halides, carbonyls and RuO₄), all four methods put the way from the gaseous precursor to the film too far uphill, by a mean 1.6 to 1.9 eV a molecule (47% to 57% of the mean size). Their spread doesn't show this error, and how it's shared among the steps is unknown.", "A random 162 steps were searched again on PET-MAD alone, about three times as hard and from another seed. In rev-vdW-DF2 its top was over 0.1 eV lower (about 14% of a typical barrier) in 24, and that much higher in 11. Only 10 of the lower ones were converged saddles that lead to the products, and those were at most 0.5 eV lower.", "As a test of the program alone, VASP made r²SCAN+rVV10 single points on the same structures for 1099 steps of smaller fragments without spin. Its barriers differed from our DFT code's by a mean 0.004 eV (0.6% of their mean size), and by at most 0.03."], "outcome": "The top is a saddle that was converged on DFT's forces, with a negative curvature along its mode. DFT relaxations from its two sides gave the structures before and after it. Those could stop at 0.05 eV/Å, so either may be a shelf and no true minimum.", "top_above_the_reactants_eV": {"rev-vdW-DF2": 1.66, "r²SCAN+rVV10": 1.78, "optB88-vdW": 1.7, "RPBE": 1.66, "range": "0.12 eV, 7% of their mean size (0.12 eV without RPBE)"}, "reaction_energy_eV": {"rev-vdW-DF2": -0.17, "r²SCAN+rVV10": -0.11, "optB88-vdW": -0.19, "RPBE": -0.08, "range": "0.11 eV, 80% of their mean size (0.08 eV without RPBE)", "signs": "agree"}, "rates": {"about": "By transition-state theory, at kT/h over the highest in free energy of the top and the two sides, with no tunnelling, diffusion or count of equivalent paths. Where two fragments meet, a constant is per site, and is to be multiplied by both coverages. The adsorbate's atoms vibrate harmonically on a rigid slab, with imaginary modes and those under 50 cm⁻¹ raised to that, which understates the entropy of what is loosely bound.", "°C": [200, 300, 400], "forward": {"rev-vdW-DF2_zero_point_change_to_the_top_eV": -0.05, "rev-vdW-DF2_prefactor_over_the_top_at_300_°C_per_s": "7.9e+12", "log10_rate_constant_per_s": {"rev-vdW-DF2": [-4.3, -1.2, 0.9], "r²SCAN+rVV10": [-5.6, -2.3, 0.0], "optB88-vdW": [-4.7, -1.6, 0.6], "RPBE": [-4.3, -1.3, 0.9], "range": [1.3, 1.1, 0.9], "range_without_RPBE": [1.3, 1.1, 0.9]}}, "backward": {"rev-vdW-DF2_zero_point_change_to_the_top_eV": -0.06, "rev-vdW-DF2_prefactor_over_the_top_at_300_°C_per_s": "1.0e+13", "log10_rate_constant_per_s": {"rev-vdW-DF2": [-5.8, -2.5, -0.1], "r²SCAN+rVV10": [-6.6, -3.1, -0.6], "optB88-vdW": [-6.5, -3.0, -0.6], "RPBE": [-4.9, -1.7, 0.5], "range": [1.7, 1.4, 1.1], "range_without_RPBE": [0.8, 0.6, 0.5]}}}, "in_rev-vdW-DF2": {"apart": {"Ta((CH3)3CNH2)N*": "Ta to 1 N and 4 Ta; N to 2 Ta", "TaN*": "Ta to 1 N and 4 Ta; N to 2 Ta", "(CH3)3CNH2*": "N to 1 Ta"}, "along_the_path": {"before": {"eV_against_the_top_on_the_structures_mesh": -1.39, "parting_Ta1–N15_Å": 2.29, "bonded": "Ta to 2 N and 4 Ta; N to 1 Ta"}, "top": {"eV_against_the_top_on_the_structures_mesh": 0.0, "parting_Ta1–N15_Å": 3.09, "bonded": "Ta to 2 N and 4 Ta; N to 1 Ta"}, "after": {"eV_against_the_top_on_the_structures_mesh": -1.17, "parting_Ta1–N15_Å": 4.38, "bonded": "Ta to 2 N and 4 Ta; N to 1 Ta; N to 2 Ta"}}, "at_the_top": {"bonds_to_the_slab_Å": {"Ta1–N(s)": [2.03, 2.05], "Ta1–Ta(s)": [2.76, 3.02, 3.12, 3.3], "N18–Ta(s)": [2.0]}, "own_bonds_Å": {"C2–C6": 1.53, "C6–C7": 1.53, "C6–C11": 1.53, "C6–N15": 1.49, "Ta1–N18": 1.87}, "bader_charge_e": 0.29, "bader_charges_e": {"Ta1": 1.67, "C2": 0.02, "C6": 0.34, "C7": 0.0, "C11": 0.01, "N15": -1.04, "N18": -1.35}, "work_function_eV": {"clean": 4.28, "with_it": 3.24}, "d_band_centre_of_the_bonded_atoms_when_clean_eV": 0.95, "largest_move_of_a_slab_atom_Å": 0.21, "wavenumbers_cm-1": "243i 39 63 75 84 90 110 125 171 217 225 268 281 308 331 354 418 420 472 573 714 736 886 903 912 932 959 970 1032 1072 1186 1228 1280 1348 1354 1379 1421 1425 1426 1444 1455 1456 1565 2896 2919 2933 2963 2982 2996 3008 3009 3015 3255 3306", "structure_Å": "Ta1 0.00 0.00 0.96; C2 -2.66 2.11 4.69; H3 -3.43 1.81 5.41; H4 -2.60 3.21 4.68; H5 -1.69 1.71 5.04; C6 -2.99 1.58 3.29; C7 -4.32 2.15 2.80; H8 -4.29 3.25 2.77; H9 -5.14 1.85 3.46; H10 -4.57 1.79 1.79; C11 -3.03 0.05 3.28; H12 -2.05 -0.37 3.58; H13 -3.28 -0.33 2.28; H14 -3.78 -0.33 3.99; N15 -1.94 1.99 2.31; H16 -1.98 3.00 2.12; H17 -1.01 1.90 2.76; N18 1.68 -0.79 1.19; Ta(s) -1.51 -0.08 -1.35; Ta(s) 0.48 2.50 -0.84; Ta(s) 0.49 -2.73 -0.83; N(s) 0.54 0.46 -0.94; Ta(s) 2.69 -0.15 -0.41; N(s) -1.00 -1.60 0.16"}}, "run_times": ["a search for a fragment's poses with the learned potential PET-MAD (114 atoms): 837 s on 16 vCPUs (AMD EPYC).", "a search for a step's saddles with the learned potential PET-MAD (114 atoms): 3,973 s on 16 vCPUs (Intel Xeon).", "rev-vdW-DF2 search for a saddle and its ends in our DFT code, with the learned potential PET-MAD choosing the steps, 2 runs (114 atoms): 2,809 to 3,424 s each on 16 vCPUs (AMD EPYC, Intel Xeon).", "rev-vdW-DF2 relaxation of a slab in our DFT code (96 atoms): 72 s on 16 vCPUs (AMD EPYC).", "rev-vdW-DF2 single point on a slab in our DFT code, with a search for lower electronic states, 2 runs (96 atoms): 88 to 674 s each on 16 vCPUs (AMD EPYC, Intel Xeon).", "r²SCAN+rVV10 single point on a slab in our DFT code, with a search for lower electronic states, 2 runs (96 to 114 atoms): 280 to 701 s each on 16 vCPUs (AMD EPYC).", "optB88-vdW single point on a slab in our DFT code, with a search for lower electronic states, 2 runs (96 to 114 atoms): 127 to 362 s each on 16 vCPUs (Intel Xeon).", "RPBE single point on a slab in our DFT code, with a search for lower electronic states, 2 runs (96 to 114 atoms): 103 to 184 s each on 16 vCPUs (Intel Xeon).", "searches for saddles and their ends with a learned potential, and not DFT (114 atoms): 41 s on one shared H100.", "rev-vdW-DF2 single point on a slab in our DFT code, with a search for lower electronic states (114 atoms): 660 s on 32 vCPUs (AMD EPYC).", "rev-vdW-DF2 force constants of an adsorbate by finite differences in our DFT code, 3 runs (114 atoms): 3,335 to 11,737 s each on 16 vCPUs (Intel Xeon)."]}